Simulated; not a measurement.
{"formula": "BaCa(BO3)F", "space_group": "Cm", "property": "piezoelectric response", "method": {"name": "r²SCAN, from the Berry phases and stresses of strained cells, the Born charges and the vibrations at Γ, at 0 K", "program": "dft", "known_error": "In our tests of r²SCAN on three crystals like wurtzite, d₃₃ was 2 to 20% from the measured one, and a soft crystal's coefficients, or those whose electrons' and atoms' parts largely cancel, can be much further off."}, "notes": ["The coefficients are the independent ones of one domain, in Voigt's notation, with x along a and y in the plane of a and b. e is for a held strain, and d for a free crystal. Both change sign in the inverted crystal.", "The remaining notes are on the crystal's structure and ground state.", "The gap in r²SCAN is typically 20 to 30% too narrow, by our tests."], "caution": "Some of these results are doubtful; see the notes after them.", "structure": {"cell": {"a": 8.764, "b": 15.894, "c": 4.416, "beta": 90.69}, "sites": [["Ba", "2a", 0, 0, 0], ["Ba", "4b", 0.0787, 0.3494, 0.9376], ["Ca", "2a", 0.3355, 0, 0.4914], ["Ca", "4b", 0.4087, 0.3056, 0.4378], ["B", "2a", 0.7095, 0, 0.4639], ["B", "4b", 0.2193, 0.1629, 0.4528], ["O", "2a", 0.5913, 0, 0.6677], ["O", "4b", 0.1203, 0.0951, 0.4674], ["O", "4b", 0.1611, 0.244, 0.4467], ["O", "4b", 0.2697, 0.4252, 0.3629], ["O", "4b", 0.3756, 0.1508, 0.4449], ["F", "2a", 0.3105, 0, 0.9903], ["F", "4b", 0.4001, 0.3069, 0.9363]], "relaxed_in": "r²SCAN", "starting_structure": "a calculated one from the Materials Project"}, "values": {"largest_longitudinal_e_C_per_m2": 0.72, "largest_longitudinal_d_pC_per_N": null, "largest_shear_d_pC_per_N": null, "size_of_hydrostatic_d_pC_per_N": 3.4, "largest_longitudinal_g_mV_m_per_N": null, "largest_thickness_coupling_k2_percent": 3.7, "largest_shear_thickness_coupling_k2_percent": null, "largest_clamped_film_e31f_C_per_m2": null, "largest_harvesting_figure_GPa": null, "e_C_per_m2": {"e11": 0.33, "e12": 0.08, "e13": -0.33, "e15": 0.14, "e24": 0.2, "e26": 0.71, "e31": 0.06, "e32": 0.02, "e33": 0.63, "e35": -0.1}, "d_pC_per_N": null, "elastic_constants_GPa": {"C11": 124, "C12": 55.0, "C13": 49.4, "C22": 155, "C23": 45.6, "C33": 128, "C44": 25.2, "C55": 32.5, "C66": 6.4, "C15": -1.7, "C25": -1.4, "C35": 0.4, "C46": 1.2}}, "ground_state": {"method": "r²SCAN", "program": "dft", "energy_above_hull_meV_per_atom": 7, "magnetic_order": "none"}, "notes_on_the_results": {"notes": ["The longitudinal e is largest in size along (x, y, z) = (−0.28, 0.00, 0.96), at +0.72 C/m². Of that, −0.05 comes from the electrons with the atoms held, and +0.77 from the atoms' shifts.", "A plate's most nearly longitudinal thickness vibration has a coupling k² of up to 3.7%, with the plate's normal along (x, y, z) = (0.73, 0.66, 0.18). Along it, the static permittivity with the cell held is 12.4, and the stiffness against stretching is 102 GPa. A shear thickness vibration's k² is too unsure to count as a result, since a small error in the forces would change it by more than a quarter.", "A clamped film's transverse coefficient e₃₁,f is too unsure to count as a result, since a small error in the forces would change it by more than a quarter.", "The strain coefficients d are too unsure to count one by one, since together they would change by more than a quarter with C₁₁, C₂₂, … C₆₆ each 1 GPa stiffer and the vibrations stiffer by their likely error. Most of that change comes from the vibrations, the lowest of which is at 44 cm⁻¹. So stiffened, the largest longitudinal d would be 23.0 pC/N, a plate's largest voltage coefficient g would be 169 mV m/N and the largest shear coefficient would be 57.3 pC/N. The hydrostatic coefficient, which is the polarisation that an equal pressure on all sides gives, is less sensitive, and is 3.4 pC/N in size.", "Those oversensitive figures came out as follows: the shear k² 35.0%, e₃₁,f 1.47 C/m², e₃₁,f²/ε 13.6 GPa, the largest longitudinal d 43.7 pC/N, a plate's largest g 262.6 mV m/N and the largest shear coefficient 110.9 pC/N.", "The remaining notes are on the crystal's structure and ground state.", "The crystal's relaxation began in space group P1 with 21 atoms in the primitive cell, and ended within 0.03 Å of the higher symmetry of space group Cm."]}, "run_times": {"this_property": ["r²SCAN DFPT Γ-point phonons, permittivity and Born charges with their ground state (21 atoms, 36 k-points, further k-points of its own for the field's response): 2.4 min on 16 vCPUs (Intel Xeon).", "r²SCAN single point with Berry-phase polarisation, 13 runs (21 atoms, 54 k-points): 6 to 25 s each on 16 vCPUs, summing to 3.4 min.", "Together these used 93 vCPU-minutes."]}}